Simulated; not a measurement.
{"material": "amorphous Ti₂₉Te₇₁ oxide", "family": "optical oxide films and glasses", "design": {"base": "Te", "second": "Ti", "second_percent": 29, "third": null, "third_percent": 0, "fourth": null, "fourth_percent": 0}, "nominal_atomic_percent": {"O": 66.67, "Te": 23.67, "Ti": 9.67}, "method": "One cell of this glass, which learned potentials quenched from the melt and DFT then relaxed. One cell's values scatter about the glass's. Springs kept the hot anions from pairing. So fast a quench leaves more disorder than a real glass has, and the composition may really crystallise or unmix. VASP then calculated the cells in r²SCAN+rVV10 at one k-point, without spin. A cell counts as relaxed if no force is over 0.15 eV/Å. A learned potential proposes how the ions follow a strain or a field, and directions in which it slides are pinned. That can leave one cell's modulus a fifth too high. The moduli are Voigt's averages, an upper bound. Neighbours are counted within 1.32 times the cation's usual distance to its three nearest anions, and their means are over the cations. The mean bond length averages each kind of bond's median. The formation energy is from the elements' crystals and molecules, whose runs had their own cutoff and k-meshes, with no correction. The electrons' responses are plain r²SCAN's. The spectrum is of independent electrons on a finer mesh, with the empty bands raised by HSE06's shift. Tauc's line is fitted where α is 30,000 to 200,000 per cm, and no gap is given where it ends well below the cells' lowest transitions. The index is at 633 nm, from ε∞ in a finite field, with that spectrum's dispersion.", "check_against_measurements": {"summary": "Against measurements on dense films and bulk glasses of oxides and oxynitrides, this method's mean error, and its root-mean-square error in a change, were: density 1% low and 5% (45 cases); Young's modulus 18% low and 21% (29 cases); index 1% high and 3% (34 cases); dielectric constant κ 3% low and 37% (76 cases); Tauc gap 13% low and 23% (31 cases, and 1 with no value). Over amorphous materials of all sorts, they were 1% high and 2% for 50 bond lengths, and 1% high and 13% for 53 coordination numbers. No formation energy or thermal conductivity was compared.", "properties": {"density": {"bar": "met", "least_change_taken_as_resolved": "12%"}, "Young's modulus": {"bar": "missed, with an error in a change of 21% (23% among films), against a bar of 11% and 64% for predicting no change", "least_change_taken_as_resolved": "26%"}, "refractive index": {"bar": "missed, with an error in a change of 4.1% among films, against a bar of 3.5% and 19% for predicting no change", "least_change_taken_as_resolved": "7%"}, "dielectric constant κ": {"bar": "missed, with an error in a change of 37% (45% among films), against a bar of 15% and 90% for predicting no change", "least_change_taken_as_resolved": "57%"}, "Tauc gap": {"bar": "missed, with an error in a change of 23%, against a bar of 9% and 39% for predicting no change", "least_change_taken_as_resolved": "26%"}, "mean bond length": {"bar": "missed, with an error in a change of 2.7% among films, against a bar of 2% and 22% for predicting no change", "least_change_taken_as_resolved": "4%"}, "mean coordination number": {"bar": "missed, with an error in a change of 13% (15% among films), against a bar of 10% and 69% for predicting no change", "least_change_taken_as_resolved": "17%"}}}, "atoms_in_the_cell": {"O": 66, "Te": 24, "Ti": 9}, "density_g_per_cm3": 5.27, "youngs_modulus_gpa": 63.824, "mean_coordination": 4.606, "mean_bond_length_angstrom": 1.959, "formation_energy_ev_per_atom": -1.704, "static_dielectric_constant": 26.369, "refractive_index": 2.245, "tauc_gap_ev": 3.782, "bulk_modulus_gpa": 40.828, "shear_modulus_gpa": 25.747, "electronic_dielectric_constant": 4.748, "hse06_gap_between_levels_at_gamma_ev": 3.835, "failures": [], "structure_from_the_learned_potential": {"cubic_cell_side_angstrom": 11.18, "positions_angstrom": {"O": [[8.834, 0.288, 7.148], [8.768, 3.52, 8.013], [5.781, 1.268, 2.162], [9.682, 9.298, 5.94], [8.988, 6.228, 7.747], [6.162, 6.811, 11.148], [4.687, 8.639, 9.754], [11.054, 2.305, 7.484], [4.588, 4.707, 0.741], [2.494, 4.102, 4.177], [6.334, 1.327, 6.657], [9.875, 0.139, 9.797], [8.548, 7.407, 10.581], [4.51, 5.563, 9.279], [2.427, 1.297, 4.37], [6.236, 3.365, 8.955], [3.971, 8.609, 4.568], [10.3, 0.03, 3.407], [2.85, 3.163, 8.444], [10.655, 5.809, 9.914], [8.606, 2.817, 10.769], [5.009, 3.954, 3.809], [8.332, 1.129, 1.733], [1.926, 4.507, 1.738], [1.213, 10.478, 11.137], [10.999, 6.85, 5.486], [3.477, 2.473, 2.25], [3.719, 10.851, 0.467], [7.696, 7.968, 1.796], [2.068, 4.995, 10.234], [6.497, 10.319, 8.226], [0.382, 0.055, 5.914], [6.406, 1.097, 10.833], [4.083, 10.896, 2.959], [6.61, 5.243, 7.092], [1.772, 8.976, 6.783], [10.856, 8.725, 10.239], [4.206, 9.42, 7.209], [8.783, 8.977, 8.512], [2.067, 0.546, 8.625], [6.616, 9.999, 3.198], [2.392, 8.766, 1.763], [3.671, 6.208, 2.995], [10.826, 4.647, 3.607], [8.808, 6.291, 4.699], [1.529, 9.359, 4.203], [10.889, 7.868, 7.724], [7.847, 0.712, 4.441], [10.858, 1.259, 0.747], [2.436, 6.746, 5.288], [6.738, 5.727, 2.678], [4.99, 8.481, 1.937], [3.768, 4.917, 6.732], [5.438, 6.136, 5.014], [8.9, 2.826, 5.45], [10.965, 3.868, 0.548], [4.73, 1.078, 8.732], [9.77, 6.333, 1.779], [0.414, 2.796, 5.154], [7.31, 7.894, 6.084], [6.712, 7.365, 8.588], [1.235, 5.344, 7.467], [1.012, 6.841, 3.031], [2.634, 7.186, 8.348], [10.181, 8.484, 3.487], [7.632, 3.187, 3.039]], "Te": [[4.239, 1.579, 3.73], [9.146, 1.724, 3.507], [6.769, 8.982, 9.534], [10.125, 3.727, 6.514], [7.045, 2.362, 1.004], [1.389, 1.583, 6.333], [3.062, 9.019, 8.693], [10.149, 10.107, 7.718], [8.02, 6.268, 0.893], [2.995, 9.853, 5.569], [5.527, 10.501, 1.558], [10.476, 10.337, 0.136], [2.231, 10.628, 1.636], [4.367, 6.407, 10.953], [0.696, 5.542, 0.235], [0.974, 3.396, 3.22], [5.794, 7.017, 6.806], [7.584, 4.86, 8.695], [10.427, 2.395, 10.496], [7.283, 10.99, 6.085], [6.365, 8.078, 3.214], [3.131, 1.698, 9.599], [6.636, 1.483, 8.805], [6.844, 4.613, 4.202]], "Ti": [[3.624, 5.379, 5.035], [9.942, 7.389, 9.332], [2.829, 5.036, 8.396], [2.519, 7.671, 3.346], [10.844, 9.832, 4.412], [1.158, 7.018, 6.754], [9.216, 7.271, 6.223], [10.401, 6.585, 3.525], [3.714, 4.438, 2.294]]}}, "structure_relaxed_by_dft": {"cubic_cell_side_angstrom": 11.275, "positions_angstrom": {"O": [[8.929, 0.239, 7.185], [8.874, 3.592, 8.054], [5.818, 1.262, 2.161], [9.805, 9.339, 6.02], [9.086, 6.299, 7.78], [6.215, 6.803, 11.205], [4.76, 8.753, 9.751], [11.151, 2.31, 7.494], [4.573, 4.777, 0.758], [2.501, 4.126, 4.2], [6.488, 1.399, 6.763], [9.985, 0.096, 9.882], [8.628, 7.442, 10.681], [4.535, 5.587, 9.376], [2.434, 1.303, 4.355], [6.389, 3.436, 9.044], [3.939, 8.667, 4.582], [10.322, 0.035, 3.515], [2.852, 3.204, 8.572], [10.744, 5.881, 9.994], [8.698, 2.803, 10.893], [5.017, 4.026, 3.858], [8.37, 1.141, 1.776], [1.927, 4.565, 1.776], [1.212, 10.535, 11.261], [11.088, 6.926, 5.566], [3.532, 2.516, 2.272], [3.748, 10.893, 0.515], [7.709, 8.04, 1.791], [2.074, 5.112, 10.328], [6.573, 10.408, 8.268], [0.442, 0.047, 5.954], [6.458, 1.159, 10.921], [4.122, 11.006, 3.001], [6.681, 5.309, 7.163], [1.801, 9.039, 6.83], [10.912, 8.808, 10.377], [4.224, 9.483, 7.208], [8.897, 9.036, 8.568], [2.214, 0.542, 8.664], [6.626, 10.056, 3.229], [2.406, 8.822, 1.801], [3.674, 6.25, 3.036], [10.944, 4.709, 3.647], [8.912, 6.336, 4.738], [1.509, 9.424, 4.254], [11.06, 7.94, 7.871], [7.899, 0.699, 4.501], [10.944, 1.261, 0.729], [2.45, 6.764, 5.339], [6.786, 5.78, 2.726], [5.014, 8.549, 1.969], [3.775, 4.936, 6.803], [5.446, 6.186, 5.092], [8.991, 2.832, 5.504], [11.085, 3.89, 0.506], [4.845, 1.201, 8.785], [9.817, 6.419, 1.827], [0.414, 2.798, 5.156], [7.359, 7.927, 6.104], [6.799, 7.454, 8.632], [1.243, 5.408, 7.564], [1.008, 6.923, 3.082], [2.723, 7.236, 8.35], [10.259, 8.557, 3.562], [7.627, 3.191, 3.115]], "Te": [[4.233, 1.589, 3.753], [9.17, 1.721, 3.558], [6.78, 9.068, 9.569], [10.221, 3.734, 6.544], [7.088, 2.36, 1.032], [1.385, 1.606, 6.339], [3.108, 9.071, 8.693], [10.237, 10.165, 7.787], [8.094, 6.362, 0.901], [2.974, 9.916, 5.586], [5.558, 10.594, 1.601], [10.564, 10.444, 0.146], [2.241, 10.671, 1.643], [4.416, 6.441, 11.039], [0.677, 5.587, 0.205], [0.97, 3.45, 3.242], [5.86, 7.065, 6.854], [7.712, 4.946, 8.733], [10.505, 2.41, 10.589], [7.333, 11.117, 6.182], [6.392, 8.141, 3.217], [3.218, 1.712, 9.656], [6.746, 1.563, 8.906], [6.853, 4.64, 4.217]], "Ti": [[3.641, 5.402, 5.099], [10.045, 7.494, 9.428], [2.856, 5.082, 8.469], [2.552, 7.716, 3.385], [10.921, 9.916, 4.471], [1.164, 7.071, 6.822], [9.279, 7.321, 6.238], [10.502, 6.648, 3.557], [3.711, 4.474, 2.317]]}}, "run_times": ["melt and quench on the learned potential PET-MAD-S 1.6 (with VASP's single points, to correct its pressure), 6 runs (99 to 102 atoms): 4,192 to 5,807 s each on 4 vCPUs (AMD EPYC, Intel Xeon).", "r²SCAN+rVV10 relaxation in VASP, 6 runs (99 to 102 atoms): 473 to 2,405 s each on 16 vCPUs (AMD EPYC, Intel Xeon).", "r²SCAN response to a field in VASP, 4 runs (99 to 102 atoms): 1,174 to 3,237 s each on 16 vCPUs (AMD EPYC, Intel Xeon).", "r²SCAN+rVV10 force constants in VASP, 4 runs (99 to 102 atoms): 736 to 1,078 s each on 16 vCPUs (AMD EPYC, Intel Xeon).", "r²SCAN+rVV10 elastic constants in VASP, 6 runs (99 to 102 atoms): 793 to 2,273 s each on 16 vCPUs (AMD EPYC, Intel Xeon).", "HSE06 levels in VASP, 4 runs (99 to 102 atoms): 252 to 518 s each on 16 vCPUs (AMD EPYC, Intel Xeon).", "r²SCAN optical spectrum in VASP, 4 runs (99 to 102 atoms): 744 to 1,891 s each on 16 vCPUs (AMD EPYC, Intel Xeon)."]}